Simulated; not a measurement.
{"formula": "Sr2AuUS5", "space_group": "Cmc2_1", "property": "Bader charges", "method": {"name": "r²SCAN, with Bader's analysis of the density", "program": "our DFT code", "known_error": "In our tests on over 100 crystals, our DFT code's and VASP's mean charges of an element differed by 0.01 e in the median, and by about 0.3 e at most, in perchlorates, where our DFT code's match a calculation with all the electrons."}, "notes": ["Sites are numbered by element in the order of the structure's list, and are given only where an element's atoms differ by 0.05 e or more.", "A Bader charge is not an oxidation state: in a salt it's usually smaller, and in an alloy it also counts how the atoms share the space.", "Our own script averages the atoms' charges, and gives any maximum of the density on a bond between two like atoms of a non-metal or metalloid to those atoms.", "Electrons between the atoms, as in an electride, count as an atom's unless the density has a maximum there.", "The values leave out spin–orbit coupling.", "The remaining notes are on the crystal's structure and ground state.", "A partly filled 5f shell has several states in r²SCAN, and a calculation can end in one that is up to 0.1 eV per atom above the lowest, with another gap and another ranking of the magnetic orders.", "The ground state's moments on uranium are the spins alone, without the orbital moments that spin–orbit coupling brings. The real moments on uranium, and their order, may be quite different, or they may vanish.", "r²SCAN puts the filled 5f levels of uranium too high and the empty ones too low, which can close a gap, and then makes its magnetic order unreliable.", "r²SCAN can give a metal moments that are too large, or that the real one lacks, and can choose the wrong order."], "caution": "The crystal's structure or ground state is in some doubt; see the notes after the results.", "values": {"mean_charges_e": {"Sr": 1.56, "Au": 0.1, "U": 2.13, "S": -1.07}, "charges_of_unlike_sites_e": {"S1": -0.71, "S2": -1.17, "S3": -1.12, "S4": -1.24, "S5": -1.1}, "mean_basin_volumes_Å3": {"Sr": 19.0, "Au": 23.4, "U": 18.6, "S": 27.6}}, "structure": {"cell": {"a": 4.031, "b": 17.471, "c": 12.382}, "sites": [["Sr", "4a", 0, 0.1086, 0], ["Sr", "4a", 0, 0.1189, 0.3667], ["Au", "4a", 0, 0.4523, 0.2402], ["U", "4a", 0, 0.2039, 0.6714], ["S", "4a", 0, 0.057, 0.6294], ["S", "4a", 0, 0.2885, 0.0268], ["S", "4a", 0, 0.2969, 0.3164], ["S", "4a", 0, 0.3533, 0.6791], ["S", "4a", 0, 0.4982, 0.92]], "relaxed_in": "r²SCAN", "starting_structure": "a calculated one from the Alexandria database"}, "ground_state": {"method": "r²SCAN", "program": "our DFT code", "energy_above_hull_meV_per_atom": 54, "magnetic_order": "ferromagnetic", "kind_of_order_is_decided_in_this_method": false}, "notes_on_the_results": {"notes": ["The remaining notes are on the crystal's structure and ground state.", "The magnetic order is undecided, since the lowest states are too close to rank with confidence."]}, "run_times": {"this_property": ["Our DFT code, r²SCAN single point with Bader charges (18 atoms, 192 k-points, spin-polarised): 4.3 min on 16 vCPUs (Intel Xeon)."]}}